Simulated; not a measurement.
{"formula": "CsRb2SrBr5", "space_group": "Immm", "property": "relaxed structure and formation energy", "method": {"name": "r²SCAN+rVV10", "program": "dft"}, "notes": ["A learned potential took the relaxation's first steps, and DFT finished it. No distortion of lower symmetry was looked for, except any that an order of spins or orbitals brings, so the crystal may be unstable against one.", "The hull is built from a list of measured and predicted phases of these elements, in the same method. Most of those were relaxed by a learned potential and then loosely by DFT, which in a few left the potential's cell as it was.", "A label such as Br1 counts that element's sites, in the structure's order.", "The formation energy is relative to bcc Cs, bcc Rb, fcc Sr (ferromagnetic in r²SCAN+rVV10, unlike the real metal; the moments lower that metal by about 8 meV per Sr atom) and solid Br₂.", "Our list of phases has no other structure of this formula, so none was compared.", "The gap of a halide in r²SCAN+rVV10 is typically 25 to 35% too narrow, by our tests."], "values": {"formation_energy_eV_per_atom": -2.103, "energy_above_hull_meV_per_atom": 60, "cohesive_energy_eV_per_atom": 3.41, "band_gap_eV": 4.36, "gap_is_direct": true, "least_direct_gap_eV": 4.36, "density_g_per_cm3": 3.44, "volume_Å3_per_atom": 42.46, "magnetic_order": "none", "dimensions_of_bonding": 3, "is_polar": false, "nearest_neighbours_Å": {"Sr–Br": 2.86, "Rb–Br": 3.35, "Cs–Br": 4.03}, "neighbours": {"Cs": "10 Br (2 at 4.03 and 8 at 4.12 Å)", "Rb": "7 Br (2 at 3.35, 1 at 3.39 and 4 at 3.71 Å)", "Sr": "6 Br (2 at 2.86 and 4 at 3.00 Å) [SrBr₆ octahedron, angles 86 to 94°]", "Br1": "2 Sr at 2.86 Å (180° apart), 2 Rb at 3.39 Å and 2 Cs at 4.03 Å", "Br2": "1 Sr at 3.00 Å, 3 Rb (1 at 3.35 and 2 at 3.71 Å) and 2 Cs at 4.12 Å"}, "lowest_mixture_of_other_formulas": [{"formula": "RbSr2Br5", "space_group": "P2_1/c", "share_of_atoms": 0.444, "formation_energy_eV_per_atom": -2.347, "structure_is_from": "the Materials Project"}, {"formula": "RbBr", "space_group": "Pm-3m", "share_of_atoms": 0.333, "formation_energy_eV_per_atom": -1.985, "structure_is_from": "the Materials Project"}, {"formula": "CsBr", "space_group": "Pm-3m", "share_of_atoms": 0.222, "formation_energy_eV_per_atom": -2.06, "structure_is_from": "the Materials Project"}], "energy_above_that_mixture_meV_per_atom": 60}, "structure": {"cell": {"a": 5.723, "b": 8.068, "c": 16.555}, "sites": [["Cs", "2a", 0, 0, 0], ["Rb", "4j", 0.5, 0, 0.295], ["Sr", "2c", 0.5, 0.5, 0], ["Br", "2d", 0.5, 0, 0.5], ["Br", "8l", 0, 0.2531, 0.3673]], "relaxed_in": "r²SCAN+rVV10", "before_relaxation": {"source": "a calculated one from the Alexandria database", "space_group": "Immm", "cell": {"a": 5.845, "b": 8.323, "c": 16.81}, "sites": [["Cs", "2a", 0, 0, 0], ["Rb", "4j", 0.5, 0, 0.2929], ["Sr", "2c", 0.5, 0.5, 0], ["Br", "2d", 0.5, 0, 0.5], ["Br", "8l", 0, 0.2495, 0.3679]]}}, "notes_on_the_results": {"notes": ["Through its 6 Br, Sr shares corners with 2 Sr (Sr–Br–Sr 180°). That count leaves out Cs and Rb.", "The RbBr in the mixture lies 3 meV per atom below its usual form, which is in space group Fm-3m (COD 9009737).", "No moments survive from a start with parallel spins.", "The band gap is direct, at Γ. The valence bands are as high at the zone-boundary point k = (0, 0, 1), to within 0.01 eV. Here k is in the reciprocal axes of the conventional cell."], "on_the_method": {"known_error": "On compounds with a large volume per atom in our tests, it missed measured formation enthalpies by 0.06 eV per atom and volumes by 1.7% on average. Its competing phases and elements may have used any of our builds. Put on one zero, their energies agreed within 0.13 meV per atom in nine of ten, but about one magnetic run in fifty ended in another state."}}, "run_times": {"relaxation_and_ground_state": ["The learned potential PET-MAD, first guess at the structure, which DFT may not use (9 atoms): 11 s on 4 vCPUs (AMD EPYC).", "r²SCAN+rVV10 single point (9 atoms, 24 k-points, spin-polarised): 6 s on 4 vCPUs (AMD EPYC).", "r²SCAN+rVV10 relaxation (9 atoms, 24 k-points, 6 steps): 10 s on 4 vCPUs (AMD EPYC).", "r²SCAN+rVV10 relaxation (9 atoms, 120 k-points, 2 steps): 9 s on 16 vCPUs (Intel Xeon).", "r²SCAN+rVV10 single point with band energies (9 atoms, 24 k-points, bands at 58 k-points): 5 s on 16 vCPUs (AMD EPYC).", "r²SCAN+rVV10 single point with band energies (9 atoms, 24 k-points, bands at 17 k-points): 15 s on 4 vCPUs (Intel Xeon).", "Together these used 6.5 vCPU-minutes."]}}